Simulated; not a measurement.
{"formula": "RbNiCr2O8", "space_group": "P-3", "property": "Bader charges", "method": {"name": "r²SCAN+U (U = 2.4 eV on Ni and 1 eV on Cr), with Bader's analysis of the density", "program": "our DFT code", "known_error": "In our tests on over 100 crystals, our DFT code's and VASP's mean charges of an element differed by 0.01 e in the median, and by about 0.3 e at most, in perchlorates, where our DFT code's match a calculation with all the electrons."}, "notes": ["Sites are numbered by element in the order of the structure's list, and are given only where an element's atoms differ by 0.05 e or more.", "A Bader charge is not an oxidation state: in a salt it's usually smaller, and in an alloy it also counts how the atoms share the space.", "Our own script averages the atoms' charges, and gives any maximum of the density on a bond between two like atoms of a non-metal or metalloid to those atoms.", "The remaining notes are on the crystal's structure and ground state.", "In our tests on oxides, the gap in r²SCAN with a U missed measured ones by 0.5 eV on average, and was about as often too wide as too narrow.", "r²SCAN+U can choose the wrong magnetic order, or give one to a crystal that really has none."], "caution": "The crystal's structure or ground state is in some doubt; see the notes after the results.", "values": {"mean_charges_e": {"Rb": 0.91, "Ni": 1.59, "Cr": 2.2, "O": -0.86}, "charges_of_unlike_sites_e": {"O1": -0.82, "O2": -0.88}, "mean_basin_volumes_Å3": {"Rb": 25.1, "Ni": 7.4, "Cr": 7.3, "O": 15.7}}, "structure": {"cell": {"a": 5.053, "c": 7.911}, "sites": [["Rb", "1a", 0, 0, 0], ["Ni", "1b", 0, 0, 0.5], ["Cr", "2d", "1/3", "2/3", 0.2921], ["O", "2d", "1/3", "2/3", 0.0892], ["O", "6g", 0.0515, 0.3299, 0.3549]], "relaxed_in": "r²SCAN+U (U = 2.4 eV on Ni and 1 eV on Cr)", "starting_structure": "a calculated one from the Alexandria database"}, "ground_state": {"method": "r²SCAN+U", "program": "our DFT code", "energy_above_hull_meV_per_atom": 72, "magnetic_order": "ferromagnetic", "kind_of_order_is_decided_in_this_method": false}, "notes_on_the_results": {"notes": ["The remaining notes are on the crystal's structure and ground state.", "The magnetic order is undecided, since the lowest states are too close to rank with confidence.", "A distortion to a lower symmetry strains the crystal by up to 2.4% and shifts atoms by up to 0.09 Å, which is averaged out in the structure that is given."]}, "run_times": {"this_property": ["Our DFT code, r²SCAN+U single point with Bader charges (12 atoms, 256 k-points, spin-polarised): 76 s on 16 vCPUs (Intel Xeon)."]}}